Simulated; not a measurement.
{"material": "amorphous SiO₂/largely crystalline HfO₂ with an oxide layer of 50% Ag and 50% Dy", "family": "dipole layers between amorphous silica and largely crystalline hafnia", "design": {"dopant": "Ag", "codopant": "Dy", "share": 50}, "added_cations_1e14_per_cm2": {"Ag": 3.63, "Dy": 3.63}, "method": "Learned potentials made this structure. NEP89 quenched the two films, and PET-MAD relaxed them, and then, with every mass set to 25 u, melted the middle of the stack at 5000 K, held it at 3200 K for 4.5 ps, cooled it to 1400 K in 9 ps and then to 100 K, and relaxed it. r²SCAN in our DFT code at 500 eV (PAW, Γ point, dipole correction) then relaxed it for up to 12 steps, towards 0.12 eV/Å. Atoms tagged 0 stayed where the potentials put them, and those tagged 2 moved as one body. The undoped stacks' and crystalline oxides' values were calculated beforehand in our DFT code, with the same PAW files. A threshold shift is the vacuum step of a blank, which is the same stack with a layer of HfO₂, less this stack's. The learned potential is poor for open 4f shells, so it melted Y in place of Dy, and only the DFT relaxation tells the two apart. There Dy is trivalent, with its 4f electrons held in the core, so their levels are left out of the gap.", "check_against_measurements": "This method missed its check: for six elements, differences between mean shifts were 0.32 V off, where 0.25 was allowed and predicting no change gives 0.44. That supports a large change's direction, and not its size. The other quantities are unchecked. No measured shift was compared for Ag. Measured with Dy alone, in other stacks: about −0.25 V from a 1 nm cap, of which an unknown share reached the interface (Van Elshocht et al., Journal of Vacuum Science and Technology B 27, 209, 2009).", "limits": "There is no silicon channel, gate metal or fixed charge, and the layer was put at the interface by hand. The potentials have no explicit long-range electrostatics. PET-MAD's energies favour large dipoles more than r²SCAN's do, so it probably exaggerates differences between layers. The slab's free faces can set its gap. The melt's height is fixed by an assumed volume for each oxide, which the added thickness mostly repeats.", "note": "This is one small glass. Its step scatters from glass to glass by 0.6 to 1.2 V, depending on the layer, so only the mean of many is a prediction. A state's shares are as our DFT code divides it among the atoms, and another division would give other shares.", "caution": "Some of these results are doubtful; see the notes after them.", "zero_of_the_shifts": "The blank only adds HfO₂ to HfO₂, which should shift nothing, yet its vacuum step lies 0.26 ± 0.05 V from that of the stack with no layer, for an unknown cause. So the zero of these shifts is unsure by about that much, and those from the blank were mostly more negative than the measured ones.", "threshold_shift_of_all_cells_V": {"mean": -0.834, "standard_error": 0.084, "cells": 120, "mean_from_the_stack_with_no_layer": -0.566}, "r2SCAN": {"vacuum_step_hafnia_less_silica_eV": -1.667, "slab_gap_eV": 2.883, "highest_filled_state_shares": {"O": 0.48, "Si": 0.0, "Hf": 0.03, "Dy": 0.0, "Ag": 0.48}, "lowest_empty_state_shares": {"O": 0.41, "Si": 0.03, "Hf": 0.02, "Dy": 0.02, "Ag": 0.52}, "threshold_shift_V": -0.014, "largest_force_left_eV_per_angstrom": 0.081, "dopants": {"Ag": {"effective_coordination_number": 3.09, "oxygen_bond_angstrom": 2.295, "share_of_its_oxygens_on_Si": 0.58, "share_of_its_oxygens_on_Hf": 0.58}, "Dy": {"effective_coordination_number": 5.13, "oxygen_bond_angstrom": 2.243, "share_of_its_oxygens_on_Si": 0.52, "share_of_its_oxygens_on_Hf": 0.74}}, "Si_O_Si_bridges": 41, "oxygens_on_one_Si": 14, "O_O_bonds": 0}, "structure_from_the_learned_potentials": {"cell_angstrom": [10.5, 10.5, 29.0], "elements": "O O Si O O Si O Si Si O O O Si O O O O O O O O O O Si O O O O O Si Si O Si Si O O O O Si O O O O Si Si O Si Si Si O O Si Si O Si O O O Si O O O Si O Si O O Si O O O Si O O Hf O O O Hf O Hf O O O O O O Hf O O Hf O O O O O Hf O Hf O Hf O Hf O Hf Hf O Hf Hf Hf O Hf O O Hf O O Hf O Hf O Hf O O O O O O O O Hf Hf O Hf O O O O Hf O Hf O O O O Dy Ag O O Dy Ag Dy O Dy Ag O O Ag O O", "tags": "1011100100000111101111000110011001011110001000101000001011010010000110101212212112111221121111211222112222122221212121221122122111121112222112121111111111111111", "positions_angstrom": [[6.497, 7.078, 11.238], [4.267, 9.809, 8.801], [3.025, 0.955, 11.911], [0.802, 3.54, 14.238], [0.469, 8.408, 11.887], [1.011, 0.326, 6.754], [6.202, 9.382, 6.88], [9.556, 8.952, 12.525], [4.406, 6.244, 7.222], [1.91, 1.123, 5.652], [3.037, 5.492, 7.613], [6.726, 3.792, 5.193], [10.164, 8.204, 6.641], [1.103, 6.434, 10.004], [9.285, 7.827, 13.683], [7.089, 1.056, 13.486], [8.658, 2.937, 11.769], [7.624, 4.59, 7.611], [2.345, 8.883, 10.232], [6.676, 1.482, 10.934], [4.583, 0.81, 12.361], [2.857, 0.938, 10.289], [8.337, 10.475, 7.871], [10.288, 6.881, 9.182], [7.386, 8.302, 8.919], [1.784, 3.978, 9.329], [8.349, 9.004, 11.405], [5.408, 3.419, 7.474], [9.9, 5.67, 8.176], [2.073, 8.701, 11.83], [6.826, 0.912, 15.118], [10.489, 1.35, 7.459], [3.357, 1.663, 6.179], [1.991, 5.136, 10.446], [8.288, 2.269, 6.539], [1.24, 4.64, 11.879], [3.528, 5.373, 10.716], [2.3, 2.311, 12.403], [7.67, 7.85, 10.465], [9.252, 4.658, 5.689], [2.946, 2.609, 7.46], [0.332, 9.541, 6.028], [6.341, 9.896, 15.36], [2.288, 4.052, 7.788], [7.985, 3.82, 6.22], [8.599, 2.178, 9.175], [7.728, 2.627, 10.46], [4.647, 9.438, 7.26], [2.786, 10.132, 9.327], [0.233, 6.815, 6.006], [1.908, 10.267, 7.978], [6.268, 4.406, 8.464], [8.918, 1.454, 7.777], [4.84, 5.424, 5.856], [5.971, 1.644, 12.382], [10.433, 8.205, 8.255], [2.286, 10.167, 12.528], [6.725, 3.864, 9.927], [7.622, 9.087, 7.534], [9.032, 6.877, 10.246], [4.16, 0.255, 6.406], [5.475, 5.844, 8.431], [1.973, 3.744, 13.072], [4.175, 7.852, 7.012], [10.364, 5.351, 6.644], [8.543, 8.26, 6.481], [1.026, 4.237, 6.787], [6.236, 8.726, 16.438], [3.27, 4.589, 13.544], [4.233, 2.712, 5.262], [9.784, 10.435, 13.062], [5.255, 3.833, 5.878], [5.564, 6.001, 18.199], [6.562, 0.844, 23.747], [6.689, 2.675, 19.648], [6.565, 4.343, 23.757], [1.311, 0.841, 23.748], [3.0, 7.586, 12.495], [2.606, 9.584, 23.379], [2.822, 5.953, 18.078], [6.736, 6.096, 19.806], [9.332, 2.591, 21.988], [5.382, 2.749, 18.251], [5.959, 5.444, 14.26], [4.733, 4.58, 16.358], [9.004, 7.843, 23.8], [6.61, 6.09, 21.795], [6.347, 5.847, 16.24], [2.656, 4.253, 19.932], [6.607, 9.593, 21.79], [1.526, 2.568, 19.592], [8.306, 2.312, 18.476], [2.571, 0.767, 19.381], [5.4, 7.876, 20.134], [6.611, 2.6, 21.793], [5.665, 9.37, 17.86], [9.308, 4.251, 18.37], [1.359, 6.087, 21.795], [2.609, 2.587, 23.381], [6.563, 7.844, 23.749], [6.766, 9.49, 19.644], [7.93, 4.494, 19.796], [7.858, 9.59, 23.374], [4.079, 9.586, 21.988], [10.445, 0.841, 22.274], [7.859, 2.589, 23.378], [0.294, 1.226, 15.755], [7.859, 6.09, 23.38], [2.608, 6.085, 23.383], [10.444, 7.84, 22.274], [3.752, 7.837, 23.806], [4.732, 3.508, 14.66], [3.757, 4.336, 23.807], [5.089, 7.627, 16.093], [5.193, 7.838, 22.278], [0.272, 9.778, 17.892], [4.081, 6.088, 21.995], [9.497, 0.931, 17.495], [1.311, 7.837, 23.75], [10.448, 4.341, 22.278], [5.949, 0.797, 20.114], [1.299, 9.739, 19.669], [9.003, 0.838, 23.799], [9.33, 9.591, 21.982], [5.391, 4.378, 20.186], [3.751, 0.832, 23.801], [1.361, 2.597, 21.794], [2.47, 8.089, 19.492], [0.133, 4.281, 20.073], [0.088, 7.855, 20.1], [4.083, 4.304, 18.416], [5.198, 4.34, 22.282], [0.185, 2.739, 17.836], [1.555, 2.667, 16.044], [7.536, 7.764, 16.607], [4.084, 2.59, 21.994], [1.357, 9.588, 21.792], [9.007, 4.338, 23.801], [5.193, 0.838, 22.276], [7.89, 7.687, 19.564], [1.424, 6.098, 19.576], [1.314, 4.34, 23.756], [8.239, 10.052, 18.387], [9.331, 6.09, 21.991], [5.806, 2.035, 15.54], [4.636, 6.196, 12.283], [0.258, 6.257, 13.183], [8.315, 1.131, 15.743], [5.63, 3.138, 12.845], [9.406, 7.996, 18.08], [4.228, 0.844, 17.838], [9.496, 1.762, 13.804], [3.165, 2.331, 15.051], [4.101, 7.693, 18.238], [7.66, 6.546, 13.67], [2.659, 2.943, 17.74], [7.991, 4.982, 17.001], [8.894, 5.053, 11.478], [0.118, 0.951, 20.134], [10.453, 5.982, 18.112]]}, "structure_after_r2SCAN": {"cell_angstrom": [10.5, 10.5, 29.0], "elements": "O O Si O O Si O Si Si O O O Si O O O O O O O O O O Si O O O O O Si Si O Si Si O O O O Si O O O O Si Si O Si Si Si O O Si Si O Si O O O Si O O O Si O Si O O Si O O O Si O O Hf O O O Hf O Hf O O O O O O Hf O O Hf O O O O O Hf O Hf O Hf O Hf O Hf Hf O Hf Hf Hf O Hf O O Hf O O Hf O Hf O Hf O O O O O O O O Hf Hf O Hf O O O O Hf O Hf O O O O Dy Ag O O Dy Ag Dy O Dy Ag O O Ag O O", "tags": "1011100100000111101111000110011001011110001000101000001011010010000110101212212112111221121111211222112222122221212121221122122111121112222112121111111111111111", "positions_angstrom": [[6.515, 7.104, 11.216], [4.267, 9.809, 8.801], [2.902, 1.078, 11.892], [0.493, 3.757, 14.054], [0.422, 8.48, 11.977], [1.011, 0.326, 6.754], [6.202, 9.382, 6.88], [9.488, 9.056, 12.554], [4.406, 6.244, 7.222], [1.91, 1.123, 5.652], [3.037, 5.492, 7.613], [6.726, 3.792, 5.193], [10.164, 8.204, 6.641], [1.148, 6.513, 9.933], [9.149, 7.967, 13.723], [6.913, 1.506, 13.458], [8.626, 2.994, 11.737], [7.624, 4.59, 7.611], [2.274, 8.969, 10.243], [6.53, 1.666, 10.926], [4.444, 1.08, 12.395], [2.831, 1.003, 10.264], [8.337, 10.475, 7.871], [10.288, 6.881, 9.182], [7.386, 8.302, 8.919], [1.721, 3.973, 9.296], [8.342, 9.061, 11.373], [5.408, 3.419, 7.474], [9.9, 5.67, 8.176], [2.02, 8.789, 11.84], [6.544, 1.341, 15.057], [10.489, 1.35, 7.459], [3.357, 1.663, 6.179], [1.924, 5.159, 10.376], [8.288, 2.269, 6.539], [1.035, 4.705, 11.711], [3.464, 5.33, 10.659], [2.077, 2.389, 12.365], [7.695, 7.878, 10.456], [9.252, 4.658, 5.689], [2.946, 2.609, 7.46], [0.332, 9.541, 6.028], [5.959, 10.352, 15.158], [2.288, 4.052, 7.788], [7.985, 3.82, 6.22], [8.599, 2.178, 9.175], [7.709, 2.673, 10.434], [4.647, 9.438, 7.26], [2.784, 10.175, 9.327], [0.233, 6.815, 6.006], [1.908, 10.267, 7.978], [6.268, 4.406, 8.464], [8.918, 1.454, 7.777], [4.84, 5.424, 5.856], [5.776, 1.993, 12.327], [10.433, 8.205, 8.255], [2.236, 10.259, 12.526], [6.764, 3.949, 9.926], [7.622, 9.087, 7.534], [9.051, 6.901, 10.26], [4.16, 0.255, 6.406], [5.475, 5.844, 8.431], [1.72, 3.857, 12.935], [4.175, 7.852, 7.012], [10.364, 5.351, 6.644], [8.543, 8.26, 6.481], [1.026, 4.237, 6.787], [5.698, 9.231, 16.25], [2.96, 4.763, 13.424], [4.233, 2.712, 5.262], [9.654, 10.55, 13.08], [5.255, 3.833, 5.878], [4.928, 6.598, 18.002], [5.869, 1.455, 23.551], [6.075, 3.277, 19.461], [5.872, 4.955, 23.56], [0.618, 1.453, 23.551], [2.97, 7.673, 12.454], [1.913, 10.196, 23.182], [2.205, 6.534, 17.865], [6.082, 6.711, 19.625], [8.639, 3.203, 21.792], [4.803, 3.367, 18.053], [5.644, 5.77, 14.15], [4.175, 5.094, 16.166], [8.31, 8.455, 23.603], [5.917, 6.702, 21.599], [5.783, 6.38, 16.075], [2.016, 4.899, 19.768], [5.914, 10.205, 21.594], [0.911, 3.19, 19.437], [7.738, 2.894, 18.375], [1.96, 1.373, 19.302], [4.719, 8.477, 19.915], [5.918, 3.211, 21.597], [5.094, 9.925, 17.63], [8.703, 4.816, 18.196], [0.666, 6.699, 21.599], [1.916, 3.199, 23.185], [5.87, 8.456, 23.552], [6.114, 10.084, 19.459], [7.282, 5.124, 19.579], [7.165, 10.202, 23.177], [3.386, 10.198, 21.792], [9.752, 1.453, 22.077], [7.166, 3.201, 23.181], [-0.034, 1.599, 15.774], [7.166, 6.702, 23.184], [1.914, 6.697, 23.186], [9.751, 8.452, 22.078], [3.059, 8.449, 23.609], [4.393, 3.843, 14.619], [3.064, 4.947, 23.611], [4.551, 8.158, 15.849], [4.5, 8.449, 22.081], [-0.287, 10.258, 17.773], [3.388, 6.699, 21.798], [9.035, 1.465, 17.558], [0.617, 8.449, 23.554], [9.754, 4.952, 22.082], [5.297, 1.4, 19.906], [0.74, 10.295, 19.514], [8.31, 1.449, 23.602], [8.637, 10.203, 21.786], [4.734, 4.992, 20.0], [3.058, 1.444, 23.604], [0.668, 3.209, 21.598], [1.869, 8.637, 19.321], [-0.517, 4.861, 19.909], [-0.541, 8.46, 19.937], [3.485, 4.913, 18.255], [4.505, 4.951, 22.085], [-0.366, 3.364, 17.647], [1.152, 3.075, 15.948], [6.97, 8.259, 16.514], [3.39, 3.202, 21.798], [0.664, 10.2, 21.595], [8.314, 4.95, 23.605], [4.5, 1.449, 22.079], [7.241, 8.291, 19.435], [0.813, 6.691, 19.39], [0.621, 4.952, 23.559], [7.664, 10.635, 18.309], [8.638, 6.702, 21.795], [5.545, 2.472, 15.496], [4.579, 6.283, 12.141], [0.148, 6.354, 13.288], [8.007, 1.503, 15.721], [5.354, 3.484, 12.746], [8.795, 8.559, 17.959], [3.633, 1.399, 17.686], [9.268, 1.911, 13.757], [2.836, 2.656, 15.096], [3.471, 8.284, 17.979], [7.487, 6.739, 13.629], [2.116, 3.491, 17.671], [7.414, 5.508, 16.81], [8.788, 5.145, 11.605], [-0.559, 1.546, 19.841], [9.842, 6.569, 17.97]]}, "notes_on_the_results": {"known_limit": "Where our DFT code holds a lanthanide's 4f shell in the core, it uses pslibrary's PAW files with an added f projector. That projector was set by agreement with VASP, so a repeat in VASP isn't wholly independent. "}, "run_times": ["melt and quench of 2 cells with the learned potential PET-MAD, 64 runs (160 atoms): 2,062 to 4,887 s each on 4 vCPUs (AMD EPYC, Intel Xeon).", "r²SCAN relaxation in our DFT code, 120 runs (160 atoms): 135 to 909 s each on 16 vCPUs (AMD EPYC, Intel Xeon).", "HSE06 single point in our DFT code, 3 runs (160 atoms): 547 to 818 s each on 16 vCPUs (AMD EPYC)."]}